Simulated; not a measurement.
{"formula": "Y6S5", "space_group": "C2/m", "property": "Bader charges", "method": {"name": "r²SCAN, with Bader's analysis of the density", "program": "our DFT code", "known_error": "In our tests on over 100 crystals, our DFT code's and VASP's mean charges of an element differed by 0.01 e in the median, and by about 0.3 e at most, in perchlorates, where our DFT code's match a calculation with all the electrons."}, "notes": ["A Bader charge is not an oxidation state: in a salt it's usually smaller, and in an alloy it also counts how the atoms share the space.", "Our own script averages the atoms' charges, and gives any maximum of the density on a bond between two like atoms of a non-metal or metalloid to those atoms.", "Electrons between the atoms, as in an electride, count as an atom's unless the density has a maximum there."], "values": {"mean_charges_e": {"Y": 1.48, "S": -1.78}, "mean_basin_volumes_Å3": {"Y": 18.8, "S": 27.1}}, "structure": {"cell": {"a": 6.728, "b": 11.633, "c": 6.728, "beta": 109.52}, "sites": [["Y", "4i", 0.2487, 0, 0.7541], ["Y", "8j", 0.2496, 0.1679, 0.2501], ["S", "2a", 0, 0, 0], ["S", "4g", 0, 0.3315, 0], ["S", "4h", 0, 0.1657, 0.5]], "relaxed_in": "r²SCAN", "starting_structure": "a calculated one from the Alexandria database"}, "ground_state": {"method": "r²SCAN", "program": "our DFT code", "energy_above_hull_meV_per_atom": 0, "magnetic_order": "none"}, "run_times": {"this_property": ["Our DFT code, r²SCAN single point with Bader charges (11 atoms, 448 k-points): 11 s on 16 vCPUs (AMD EPYC)."]}}